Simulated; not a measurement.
{"formula": "HfGeVO6", "space_group": "P4_2nm", "property": "band gap", "method": {"name": "HSE06, without phonons or spin–orbit coupling, but for the values that name the coupling", "program": "dft", "known_error": "In our tests on seven magnetic oxides of Ti or V, HSE06's gap was 0.9 to 2.2 eV wider than the measured one."}, "notes": ["Excitations within a partly filled d shell can absorb light far below this gap.", "That is with the moments along c, and is only an estimate, since a magnet's band edges may be other states in the two methods.", "The remaining notes are on the crystal's structure and ground state.", "r²SCAN+U can choose the wrong magnetic order, or give one to a crystal that really has none.", "A U can give moments to a compound with one d electron that really has none, as it does the metal SrVO₃, and VO₂, whose ions really pair."], "values": {"band_gap_eV": 3.18, "gap_type": "indirect", "valence_top_at": "Γ", "conduction_bottom_at": "R", "least_direct_gap_eV": 3.26, "least_direct_gap_at": "R", "band_gap_with_spin_orbit_eV": 3.17, "sizes_of_the_largest_moments_within_atomic_spheres_μB": {"V": 0.81}}, "structure": {"cell": {"a": 4.573, "c": 9.066}, "sites": [["Hf", "2a", 0, 0, 0], ["Ge", "2a", 0, 0, 0.3372], ["V", "2a", 0, 0, 0.6683], ["O", "4c", 0.1827, 0.1827, 0.501], ["O", "4c", 0.2044, 0.2044, 0.1824], ["O", "4c", 0.2083, 0.2083, 0.8316]], "relaxed_in": "r²SCAN+U (U = 1 eV on V)", "starting_structure": "a calculated one from the Alexandria database"}, "ground_state": {"method": "r²SCAN+U", "program": "dft", "energy_above_hull_meV_per_atom": 75, "band_gap_eV": 1.65, "band_gap_with_spin_orbit_eV": 1.64, "magnetic_order": "antiferromagnetic"}, "notes_on_the_results": {"notes": ["The gap with spin–orbit coupling is HSE06's, less the 0.01 eV that the coupling takes from the gap in r²SCAN+U on this structure."]}, "run_times": {"this_property": ["HSE06 single point with band energies (18 atoms, 75 k-points, bands at 7 k-points, spin-polarised): 77 s on 16 vCPUs (AMD EPYC)."]}}